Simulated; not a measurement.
{"material": "amorphous SiO₂/largely crystalline HfO₂ with an oxide layer of Sr, at 3.6×10¹⁴ cations/cm²", "family": "thinner and thicker dipole layers between amorphous silica and largely crystalline hafnia", "design": {"dopant": "Sr", "codopant": null, "share": 50, "cations": 4}, "added_cations_1e14_per_cm2": {"Sr": 3.63}, "method": "Learned potentials made this structure. NEP89 quenched the two films, and PET-MAD relaxed them, and then, with every mass set to 25 u, melted the middle of the stack at 5000 K, held it at 3200 K for 4.5 ps, cooled it to 1400 K in 9 ps and then to 100 K, and relaxed it. r²SCAN at 500 eV (PAW, Γ point, dipole correction) then relaxed it for up to 12 steps, towards 0.12 eV/Å. Atoms tagged 0 stayed where the potentials put them, and those tagged 2 moved as one body. The undoped stacks' and crystalline oxides' values were calculated beforehand in the DFT code, with the same PAW files. A threshold shift is the vacuum step of a blank, which is the same stack with a layer of HfO₂, less this stack's. The blank's layer has as many cations as this one. What HSE06 adds to the blank is taken from a blank with eight. No cell was tested for whether bonds still join the silica to the hafnia.", "check_against_measurements": "At this dose the method failed its check. With La, Al and Y, mean shifts from the blank were 0.165 V off, where predicting no shift gives 0.166, though the three came out in the measured order. From the stack with no layer, which wasn't the check's zero, they were 0.05 V off. The measured values were interpolated or scaled from other doses, and the other elements and quantities are unchecked at this one. Measured with Sr alone, in other stacks: the most negative of five caps of unknown dose (Kirsch et al., Applied Physics Letters, 2008), whose shifts were 0.25 to 0.6 V in size (Sivasubramani et al., VLSI Symposium 2007).", "limits": "There is no silicon channel, gate metal or fixed charge, and the layer was put at the interface by hand. The potentials have no explicit long-range electrostatics. PET-MAD's energies favour large dipoles more than r²SCAN's do, so it probably exaggerates differences between layers. The slab's free faces can set its gap. The melt's height is fixed by an assumed volume for each oxide, which the added thickness mostly repeats.", "note": "This is one small glass. Its step scatters from glass to glass by 0.6 to 1.2 V, depending on the layer, so only the mean of many is a prediction. A state's shares are as the DFT code divides it among the atoms, and another division would give other shares.", "zero_of_the_shifts": "The blank only adds HfO₂ to HfO₂, which should shift nothing, yet its vacuum step lies 0.21 ± 0.05 V from that of the stack with no layer, for an unknown cause. So the zero of these shifts is unsure by about that much, and those from the blank were mostly more negative than the measured ones.", "threshold_shift_of_all_cells_V": {"mean": -0.639, "standard_error": 0.076, "cells": 128, "mean_from_the_stack_with_no_layer": -0.425}, "r2SCAN": {"vacuum_step_hafnia_less_silica_eV": 0.28, "slab_gap_eV": 3.85, "highest_filled_state_shares": {"Si": 0.0, "O": 0.96, "Hf": 0.04, "Sr": 0.0}, "lowest_empty_state_shares": {"Si": 0.3, "O": 0.66, "Hf": 0.01, "Sr": 0.03}, "threshold_shift_V": -1.882, "largest_force_left_eV_per_angstrom": 0.039, "dopants": {"Sr": {"effective_coordination_number": 5.06, "oxygen_bond_angstrom": 2.52, "share_of_its_oxygens_on_Si": 0.55, "share_of_its_oxygens_on_Hf": 0.65}}, "Si_O_Si_bridges": 43, "oxygens_on_one_Si": 10, "O_O_bonds": 0}, "structure_from_the_learned_potentials": {"cell_angstrom": [10.5, 10.5, 28.0], "elements": "Si Si O O Si O O Si O Si Si Si O O O O Si Si O O O O Si O O O O O Si O Si O O O O O Si O Si O Si O O O O O O O O O Si O Si Si Si Si O Si O O O O O Si Si O O O O O O Si O O O O O O Hf O O O O O Hf O O Hf O Hf O O Hf O O O Hf Hf O Hf Hf O O Hf O O O O Hf Hf O Hf Hf Hf O O O O Hf O O O O O O O Hf O Hf Hf O O Hf O O O O Hf Hf Hf O Hf O O Sr Sr O Sr O O O Sr", "tags": "10011110111001011101001010100101101010011100011111101000111000010011101011221221211222222111112112122221121222212121111222111111212221212121112211111111", "positions_angstrom": [[7.327, 3.517, 12.256], [10.06, 7.42, 6.398], [2.42, 7.739, 7.536], [3.62, 8.063, 9.832], [9.848, 0.525, 11.225], [0.604, 3.48, 9.532], [8.957, 5.926, 9.577], [6.4, 3.985, 6.944], [6.029, 0.137, 10.984], [2.796, 1.77, 11.989], [9.382, 3.531, 14.688], [7.18, 6.887, 6.091], [9.618, 8.591, 7.449], [4.388, 1.803, 12.161], [2.889, 2.609, 8.46], [0.38, 10.072, 10.248], [0.651, 3.435, 11.157], [7.744, 4.949, 9.614], [6.654, 5.325, 6.001], [1.874, 6.19, 13.604], [2.307, 5.9, 5.74], [6.117, 7.909, 5.361], [5.195, 5.17, 11.042], [0.992, 3.598, 6.934], [4.246, 4.242, 10.079], [8.722, 7.001, 5.532], [10.308, 7.453, 12.501], [6.251, 1.048, 8.508], [8.091, 9.01, 7.814], [5.911, 4.36, 12.296], [3.432, 8.661, 8.386], [2.474, 0.928, 10.627], [2.107, 1.188, 13.334], [0.709, 1.144, 8.381], [6.369, 5.714, 10.082], [4.889, 4.062, 7.513], [0.921, 6.216, 12.354], [2.571, 5.163, 8.214], [4.986, 8.916, 5.986], [1.453, 3.819, 16.674], [1.662, 0.283, 9.414], [9.683, 10.043, 12.535], [0.806, 8.001, 5.493], [0.138, 6.085, 7.158], [6.625, 2.439, 6.363], [5.659, 0.022, 13.71], [8.482, 0.902, 10.418], [8.286, 3.924, 13.507], [10.406, 2.016, 11.598], [7.94, 3.75, 10.774], [3.291, 7.539, 11.347], [2.778, 10.134, 8.379], [10.155, 8.764, 13.52], [1.266, 2.675, 8.269], [3.678, 4.028, 8.58], [6.469, 0.862, 6.883], [4.362, 6.366, 11.698], [5.718, 0.909, 12.404], [6.97, 1.967, 12.608], [7.447, 4.266, 8.143], [7.717, 10.283, 6.827], [4.834, 8.659, 7.592], [3.55, 8.438, 5.299], [7.08, 0.322, 9.793], [1.484, 5.181, 6.989], [7.299, 7.582, 7.577], [2.167, 3.246, 11.709], [7.721, 9.377, 9.317], [0.35, 4.165, 14.4], [5.354, 0.035, 5.958], [3.173, 8.703, 12.363], [2.321, 7.546, 5.921], [4.0, 5.959, 15.91], [6.93, 2.273, 17.054], [3.6, 4.301, 22.65], [6.046, 7.796, 22.698], [7.614, 0.769, 19.083], [6.365, 6.044, 20.886], [7.482, 0.796, 21.165], [1.834, 6.733, 11.078], [3.645, 6.041, 20.689], [9.794, 1.95, 14.86], [4.903, 8.244, 18.628], [8.899, 9.543, 20.689], [7.483, 4.295, 21.172], [8.853, 7.796, 22.646], [3.599, 0.797, 22.641], [2.234, 7.793, 21.167], [6.041, 0.791, 22.69], [10.4, 8.347, 16.369], [6.283, 9.017, 16.476], [3.094, 3.566, 14.641], [3.066, 9.391, 18.434], [9.751, 4.738, 18.444], [8.847, 0.798, 22.642], [7.311, 4.089, 18.996], [2.212, 5.244, 15.298], [10.147, 6.044, 22.274], [6.618, 6.117, 17.07], [2.234, 4.295, 21.172], [4.899, 9.542, 22.269], [6.364, 2.546, 20.883], [1.119, 9.544, 20.887], [5.038, 7.458, 16.823], [2.28, 1.327, 16.363], [6.044, 4.291, 22.701], [9.706, 7.168, 17.907], [8.893, 2.549, 20.689], [4.896, 6.042, 22.277], [2.231, 0.796, 21.17], [3.644, 2.552, 20.691], [8.067, 6.086, 18.43], [7.486, 7.793, 21.171], [2.357, 2.56, 18.012], [1.115, 6.043, 20.88], [8.688, 4.005, 16.079], [8.807, 9.682, 17.296], [7.483, 7.874, 19.122], [8.768, 3.063, 17.858], [8.851, 4.301, 22.647], [3.647, 9.541, 20.685], [1.114, 2.544, 20.88], [2.26, 0.749, 19.065], [1.17, 6.643, 16.503], [2.032, 4.36, 19.069], [0.863, 9.52, 17.663], [1.485, 2.355, 14.918], [2.088, 7.661, 19.048], [10.146, 9.543, 22.276], [0.946, 5.938, 18.404], [0.796, 7.792, 22.697], [0.79, 0.796, 22.699], [4.896, 2.544, 22.276], [4.281, 3.078, 17.746], [0.794, 4.292, 22.697], [10.205, 1.716, 18.154], [3.603, 7.795, 22.64], [6.583, 9.54, 18.368], [10.145, 2.544, 22.274], [9.898, 10.385, 18.738], [5.016, 0.386, 18.509], [5.781, 2.214, 18.661], [6.37, 9.542, 20.878], [8.893, 6.046, 20.689], [7.702, 0.127, 15.078], [3.292, 9.777, 14.407], [3.442, 8.771, 16.598], [10.437, 7.524, 9.741], [0.18, 4.872, 11.768], [9.03, 8.546, 14.691], [0.898, 8.973, 14.546], [5.531, 4.06, 15.694]]}, "structure_after_r2SCAN": {"cell_angstrom": [10.5, 10.5, 28.0], "elements": "Si Si O O Si O O Si O Si Si Si O O O O Si Si O O O O Si O O O O O Si O Si O O O O O Si O Si O Si O O O O O O O O O Si O Si Si Si Si O Si O O O O O Si Si O O O O O O Si O O O O O O Hf O O O O O Hf O O Hf O Hf O O Hf O O O Hf Hf O Hf Hf O O Hf O O O O Hf Hf O Hf Hf Hf O O O O Hf O O O O O O O Hf O Hf Hf O O Hf O O O O Hf Hf Hf O Hf O O Sr Sr O Sr O O O Sr", "tags": "10011110111001011101001010100101101010011100011111101000111000010011101011221221211222222111112112122221121222212121111222111111212221212121112211111111", "positions_angstrom": [[7.252, 3.506, 12.203], [10.06, 7.42, 6.398], [2.42, 7.739, 7.536], [3.625, 8.043, 9.817], [9.803, 0.518, 11.193], [0.578, 3.48, 9.504], [8.915, 5.966, 9.532], [6.4, 3.985, 6.944], [5.976, 0.101, 10.958], [2.735, 1.758, 11.963], [9.233, 3.4, 14.62], [7.18, 6.887, 6.091], [9.618, 8.591, 7.449], [4.327, 1.824, 12.112], [2.889, 2.609, 8.46], [0.352, 10.076, 10.223], [0.597, 3.423, 11.129], [7.715, 4.977, 9.601], [6.654, 5.325, 6.001], [1.766, 6.113, 13.541], [2.307, 5.9, 5.74], [6.117, 7.909, 5.361], [5.162, 5.192, 11.022], [0.992, 3.598, 6.934], [4.22, 4.25, 10.076], [8.722, 7.001, 5.532], [10.25, 7.434, 12.368], [6.251, 1.048, 8.508], [8.091, 9.01, 7.814], [5.854, 4.362, 12.259], [3.432, 8.661, 8.386], [2.466, 0.936, 10.58], [1.997, 1.07, 13.216], [0.709, 1.144, 8.381], [6.33, 5.734, 10.052], [4.889, 4.062, 7.513], [0.856, 6.191, 12.27], [2.571, 5.163, 8.214], [4.986, 8.916, 5.986], [1.236, 3.522, 16.535], [1.646, 0.272, 9.404], [9.587, 10.009, 12.464], [0.806, 8.001, 5.493], [0.138, 6.085, 7.158], [6.625, 2.439, 6.363], [5.534, 0.037, 13.671], [8.444, 0.908, 10.378], [8.184, 3.901, 13.455], [10.35, 2.01, 11.56], [7.896, 3.769, 10.74], [3.244, 7.525, 11.324], [2.778, 10.134, 8.379], [10.029, 8.704, 13.427], [1.266, 2.675, 8.269], [3.678, 4.028, 8.58], [6.469, 0.862, 6.883], [4.335, 6.38, 11.695], [5.635, 0.904, 12.358], [6.888, 1.956, 12.514], [7.447, 4.266, 8.143], [7.717, 10.283, 6.827], [4.834, 8.659, 7.592], [3.55, 8.438, 5.299], [7.047, 0.304, 9.792], [1.484, 5.181, 6.989], [7.299, 7.582, 7.577], [2.107, 3.234, 11.681], [7.697, 9.363, 9.311], [0.194, 4.017, 14.288], [5.354, 0.035, 5.958], [3.081, 8.699, 12.318], [2.321, 7.546, 5.921], [3.776, 5.692, 15.768], [6.722, 1.99, 16.846], [3.257, 3.994, 22.476], [5.702, 7.489, 22.523], [7.318, 0.484, 18.909], [6.022, 5.737, 20.711], [7.138, 0.489, 20.991], [1.81, 6.699, 11.016], [3.301, 5.734, 20.515], [9.608, 1.804, 14.728], [4.626, 7.949, 18.475], [8.555, 9.236, 20.514], [7.139, 3.988, 20.997], [8.509, 7.489, 22.472], [3.256, 0.49, 22.466], [1.89, 7.486, 20.993], [5.697, 0.484, 22.516], [10.161, 8.073, 16.231], [6.018, 8.761, 16.321], [2.894, 3.349, 14.519], [2.791, 9.102, 18.281], [9.496, 4.425, 18.398], [8.503, 0.491, 22.468], [7.001, 3.771, 18.819], [1.992, 5.022, 15.172], [9.803, 5.736, 22.1], [6.354, 5.831, 16.892], [1.89, 3.988, 20.997], [4.555, 9.235, 22.095], [6.02, 2.239, 20.709], [0.775, 9.237, 20.713], [4.787, 7.189, 16.667], [2.102, 1.05, 16.219], [5.701, 3.984, 22.527], [9.419, 6.836, 17.698], [8.549, 2.242, 20.515], [4.552, 5.735, 22.103], [1.887, 0.489, 20.995], [3.3, 2.245, 20.516], [7.793, 5.782, 18.256], [7.142, 7.486, 20.996], [2.144, 2.276, 17.896], [0.771, 5.736, 20.706], [8.534, 3.821, 16.019], [8.567, 9.372, 17.172], [7.187, 7.555, 18.944], [8.543, 2.784, 17.757], [8.507, 3.994, 22.473], [3.303, 9.234, 20.51], [0.77, 2.237, 20.706], [1.953, 0.452, 18.902], [0.934, 6.375, 16.371], [1.76, 4.063, 18.906], [0.599, 9.219, 17.539], [1.283, 2.135, 14.835], [1.786, 7.364, 18.889], [9.802, 9.236, 22.102], [0.67, 5.647, 18.27], [0.452, 7.485, 22.523], [0.446, 0.489, 22.524], [4.552, 2.237, 22.102], [4.052, 2.8, 17.58], [0.45, 3.985, 22.523], [9.94, 1.4, 17.989], [3.259, 7.488, 22.465], [6.3, 9.243, 18.228], [9.801, 2.238, 22.1], [9.647, 10.086, 18.616], [4.741, 0.112, 18.325], [5.564, 1.931, 18.459], [6.026, 9.236, 20.703], [8.549, 5.739, 20.514], [7.52, -0.037, 15.066], [3.174, 9.711, 14.407], [3.18, 8.486, 16.451], [10.404, 7.558, 9.746], [0.1, 4.864, 11.685], [8.856, 8.391, 14.516], [0.735, 8.886, 14.485], [5.272, 3.802, 15.526]]}, "run_times": ["melt and quench of 2 cells with the learned potential PET-MAD, 64 runs (152 atoms): 2,214 to 6,472 s each on 4 vCPUs (AMD EPYC, Intel Xeon).", "r²SCAN relaxation, 128 runs (152 atoms): 79 to 532 s each on 16 vCPUs (AMD EPYC, Intel Xeon).", "HSE06 single point, 4 runs (152 atoms): 392 to 471 s each on 16 vCPUs (AMD EPYC)."]}